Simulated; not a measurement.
{"formula": "La11Ag9Au4", "space_group": "Cmmm", "property": "Mössbauer parameters", "of": {"nucleus": "197Au"}, "method": {"name": "r²SCAN", "program": "dft", "known_error": "Those of linear gold(I) were 11 to 38% too small, and those of square-planar gold(III) up to 1.9 mm/s off, most of all where the measured one is near zero."}, "notes": ["Spin–orbit coupling is left out, which can move the gradients at and beside Au. In our tests it moved some heavy elements' by next to nothing, and Bi's in Bi₂Se₃ by over half.", "The line was fitted to shifts from −1.47 to +2.45 mm/s, so one outside that range may be further off."], "values": {"sites": {"Au": {"isomer_shift_mm_per_s": null, "quadrupole_splitting_mm_per_s": 1.97, "Vzz_1e21_V_per_m2": 18.3, "asymmetry": 0.32, "Vzz_axis": "along c"}}}, "structure": {"cell": {"a": 14.82, "b": 22.312, "c": 3.894}, "sites": [["La", "2a", 0, 0, 0], ["La", "4g", 0.286, 0, 0], ["La", "4i", 0, 0.1693, 0], ["La", "4i", 0, 0.3656, 0], ["La", "8p", 0.2351, 0.1741, 0], ["Ag", "2c", 0.5, 0, 0.5], ["Ag", "8q", 0.1044, 0.2652, 0.5], ["Ag", "8q", 0.1357, 0.0739, 0.5], ["Au", "8q", 0.1514, 0.4015, 0.5]], "relaxed_in": "r²SCAN", "starting_structure": "a calculated one from the Alexandria database"}, "ground_state": {"method": "r²SCAN", "program": "dft", "energy_above_hull_meV_per_atom": 36, "magnetic_order": "none"}, "notes_on_the_results": {"notes": ["The parameters are for atoms at rest. Velocities are for the γ ray of 77.3 keV. The splitting has the sign of eQVzz, for the ground level's tabulated quadrupole moment Q of +547 mb (Stone, IAEA, INDC(NDS)-0833, 2021).", "At Au the isomer shift comes out as +7.84 mm/s.", "By Löwdin's projections in the DFT code, Au's d orbitals hold 9.54 electrons, and dxy + dx²−y² − (dxz + dyz)/2 − dz² is +0.01, with z along the axis of Vzz. These counts move charge from anions to cations, so they compare only between sites with like neighbours, and to about 0.03 electron. A positive imbalance makes Vzz more positive, but uneven p orbitals, which aren't counted, often outweigh it.", "The isomer shift is against a source in Pt, from the density at the nucleus by a straight line that is fitted to the measured shifts of 12 sites. It misses those by nearly a fifth of their range, so the shift isn't given as a value."]}, "run_times": {"this_property": ["r²SCAN single point with electric field gradients (24 atoms, 288 k-points): 68 s on 16 vCPUs (Intel Xeon).", "r²SCAN single point with electric field gradients on a coarser k-mesh as a check (24 atoms, 168 k-points): 4.2 min on 4 vCPUs (Intel Xeon).", "r²SCAN single point (24 atoms, 168 k-points): 99 s on 16 vCPUs (Intel Xeon).", "Together these used 62 vCPU-minutes."]}}